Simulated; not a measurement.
{"formula": "Bi3InTe6", "space_group": "Cmc2_1", "property": "band gap", "method": {"name": "HSE06, without phonons or spin–orbit coupling, but for the values that name the coupling", "program": "dft", "known_error": "In our tests on 56 compounds of Tl, Pb or Bi, HSE06 without spin–orbit coupling missed the measured gap by 0.5 eV on average, and was usually too wide."}, "notes": ["HSE06's band edges were sought on its k-mesh, at points where the ground state's bands lie at or near their edges, and where its own levels pointed to a narrower gap. So a place that symmetry doesn't fix is usually taken from those bands, and is only rough.", "The change that spin–orbit coupling makes to the gap is from HSE06 made self-consistent with it.", "The gap with the coupling is the one to compare with measurement.", "In our tests on 16 gaps under 4 eV, HSE06 with the coupling was 0.2 eV narrower than measured on average, and it can be 1 eV narrower in an ionic crystal.", "Coordinates of k are in the reciprocal axes of the conventional cell.", "The remaining notes are on the crystal's structure and ground state.", "The ground state's band edges weren't searched for again with spin–orbit coupling, so its gap with that may be too wide. The ground state's two gaps alone don't show whether spin–orbit coupling has inverted the bands."], "caution": "Some of these results are doubtful; see the notes after them.", "structure": {"cell": {"a": 12.346, "b": 15.426, "c": 7.385}, "sites": [["Bi", "4a", 0, 0.0856, 0], ["Bi", "8b", 0.1822, 0.392, 0.1138], ["In", "4a", 0, 0.3046, 0.665], ["Te", "4a", 0, 0.2741, 0.2973], ["Te", "4a", 0, 0.4648, 0.8462], ["Te", "8b", 0.168, 0.0369, 0.3038], ["Te", "8b", 0.1715, 0.2255, 0.8574]], "relaxed_in": "r²SCAN+rVV10", "starting_structure": "a calculated one from the Alexandria database"}, "values": {"band_gap_eV": 0.71, "gap_type": "indirect", "valence_top_at": "near k = (0, 0.68, 0)", "conduction_bottom_at": "near k = (0, 0, 0.2)", "least_direct_gap_eV": 0.89, "least_direct_gap_at": "Γ", "band_gap_with_spin_orbit_eV": 0.25, "least_direct_gap_with_spin_orbit_eV": 0.38}, "ground_state": {"method": "r²SCAN+rVV10", "program": "dft", "energy_above_hull_meV_per_atom": 111, "band_gap_eV": 0.54, "band_gap_with_spin_orbit_eV": 0.19, "magnetic_order": "none"}, "notes_on_the_results": {"notes": ["In so narrow a gap the coupling may have inverted the bands, which this calculation doesn't check."]}, "run_times": {"this_property": ["HSE06 single point with band energies, 2 runs (20 atoms): 63 s (16 k-points, bands at 3 k-points) and 69 s (3×3×3 k-mesh, bands at 7 k-points) on 32 vCPUs (AMD EPYC).", "HSE06 single point with band energies (20 atoms, 8 k-points, bands at 5 k-points): 63 s on 16 vCPUs (AMD EPYC).", "HSE06+SOC single point with band energies, 7 runs (20 atoms, 3×3×3 k-mesh): from 6.3 min (bands at 1 k-point) to 25 min (bands at 14 k-points) on 32 vCPUs (AMD EPYC), summing to 1.9 h.", "Together these used 64 vCPU-hours."]}}